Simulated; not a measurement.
{"formula": "Ag10In6Ga", "space_group": "P-31m", "property": "optical response and colour of a metal", "method": {"name": "r²SCAN", "program": "dft", "known_error": "In our tests on 21 metals, its reflectance near 633 nm missed the measured one by 4 percentage points in the median, but by 19 to 28 in copper, TiN and AuAl₂, and in an earlier test by 38 in VN."}, "notes": ["The spectrum is that of independent particles, without local fields or spin–orbit coupling. The free electrons' damping isn't calculated, but taken as 0.1 eV. The transitions between bands are smeared by 0.1 eV, and their lifetimes, which would smooth peaks and dips, are left out.", "A reflectance is a flat surface's at normal incidence, and the colour is that of its mirror reflection in daylight. They and ε are means over polarisations. The film is free-standing and has that mean ε, and the sunlight is AM1.5G. The sphere is far smaller than the wavelength, and a value for a range is a mean over photon energy.", "r²SCAN puts the filled d bands of Ag too high, so any transitions from them begin too low, in a true metal by some tenths of an eV.", "The lowest plasmon is taken as the first energy at which ε₁ rises through zero with an ε₂ under 2, or under 5 if that zero is sharp. The strongest peak of energy loss can lie far higher. Over 8 eV ε₁ often grazes zero, so the plasmon can be many eV wide, and another zero could have counted. Its energy hasn't been tested against measurement."], "structure": {"cell": {"a": 8.152, "c": 5.849}, "sites": [["Ag", "2c", "1/3", "2/3", 0], ["Ag", "2d", "1/3", "2/3", 0.5], ["Ag", "6k", 0.3075, 0, 0.3395], ["In", "6k", 0.3461, 0, 0.819], ["Ga", "1a", 0, 0, 0]], "relaxed_in": "r²SCAN", "starting_structure": "a calculated one from the Alexandria database"}, "values": {"unscreened_plasma_energy_of_free_electrons_eV": 5.78, "least_unscreened_plasma_energy_over_polarisations_eV": 5.11, "polarisation_of_plasmon_and_onset": "across c", "lowest_plasmon_eV": 10.02, "interband_onset_eV": null, "reflectance_percent": {"450 nm": 76, "550 nm": 78, "633 nm": 78, "650 nm": 77}, "permittivity_at_633_nm": {"ε1": -22, "ε2": 21}, "interband_ε2": {"0.5 eV": 126, "0.75 eV": 66, "1 eV": 48, "1.25 eV": 36, "1.5 eV": 28, "2 eV": 20, "3 eV": 7.5, "5 eV": 2.4}, "plasmonic_quality_−ε1/ε2_at_633_nm": 1.0, "colour_CIELAB": {"L*": 90, "a*": 0, "b*": 1, "C*": 1}, "sunlight_absorbed_by_an_opaque_piece_percent": 21, "daylight_through_a_10_nm_film_percent": 20, "width_of_hyperbolic_range_eV": 0.0, "absorption_of_a_small_sphere_in_water_um2_per_um3": {"400 to 700 nm": 11, "700 to 1350 nm": 2.4}, "mean_interband_ε2_from_800_to_2500_nm": 54}, "ground_state": {"method": "r²SCAN", "program": "dft", "energy_above_hull_meV_per_atom": 88, "magnetic_order": "none"}, "notes_on_the_results": {"notes": ["The free electrons' plasma energy is 5.78 eV (6.1 across c and 5.1 along c). The plasmon is given for light polarised across c, where the crystal conducts best. With the transitions between bands, the lowest plasmon lies at 10.02 eV, where that polarisation's ε₁ rises through zero and ε₂, with the free electrons' part, is 1.4.", "For light polarised across c, the ε₂ of the transitions between bands is already over 1 at 0.3 eV, the lowest energy that is looked at, so no onset is given. A clear window, in which it stays under 1 just above the plasmon, is looked for only where the plasmon lies under 5 eV.", "At 633 nm, depending on the polarisation, it reflects 80% across c and 73% along c, a contrast of 8 points by the unrounded values.", "Between 0.5 and 5 eV, a small sphere of it in water absorbs with its most prominent peak at 4.87 eV, where its cross-section for each volume is 201 μm² per μm³ and ε is −3.2 + 2.4i for the polarisation that absorbs most. The sphere's plasmon needs ε₁ near −3.5 and a small ε₂."]}, "run_times": {"this_property": ["r²SCAN single point with independent-particle optics (17 atoms, 162 k-points, 240 bands, k·p interpolation between the k-points): 3.4 min on 4 vCPUs (Intel Xeon)."]}}